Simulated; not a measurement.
{"formula": "MgS", "space_group": "F-43m", "property": "core-level shift in X-ray photoemission", "of": {"line": "S 2p", "reference": "2H-TaS₂, in space group 194"}, "method": {"name": "r²SCAN without spin–orbit coupling, with a core electron taken out of one atom in a supercell of 32 atoms, and the valence electrons relaxed (ΔSCF). Our own script subtracts the reference crystal's result", "program": "VASP 6.6.1, with our DFT code and pydefect 0.10.1 for a charged supercell's images", "known_error": "In our tests on 31 lines of mostly covalent crystals with a gap and no oxygen or halogen, it missed the measured shifts by 0.3 eV on average, usually too high, and by about 0.9 in diamond, AlN and ZnS, while in ionic oxides most shifts were about 1 eV too high."}, "notes": ["The hole leaves the supercell charged. The screening part includes a correction of +0.62 eV for its periodic images, with the electrons' permittivity of 3.8 that our DFT code gives in r²SCAN.", "Counted from the valence band's top, as the known error's measurements of such crystals are too, a shift tells as much of that top as of the atom's charge. Counted from the Fermi level, as most spectra are, the line would lie higher by up to that top's real distance from the conduction band. The top is r²SCAN's, whose error differs between kinds of state, so a small shift between two crystals with unlike tops may be the functional's.", "A positive shift is a higher binding energy than the reference's. The initial-state part is from the level's depth in the ground state, and the screening part is positive where the hole is screened less well than in the reference. Satellites, vibrations and surfaces are left out.", "The level's depth is from the crystal's own cell, and the screening part from two runs of the supercell with the same settings, with the hole and without. There the hole's atom is a species of its own, and the others may have softer PAW files.", "The reference was calculated at its measured structure.", "The remaining notes are on the crystal's structure and ground state.", "The gap in r²SCAN is typically 20 to 30% too narrow, by our tests."], "values": {"binding_energy_from_the_valence_band_top_eV": 159.88, "binding_energy_shift_eV": -0.93, "initial_state_part_eV": -2.26, "screening_part_eV": 1.32, "counted_from": "the valence band's top", "reference_counted_from": "the Fermi level"}, "structure": {"cell": {"a": 5.663}, "sites": [["Mg", "4a", 0, 0, 0], ["S", "4c", 0.25, 0.25, 0.25]], "relaxed_in": "r²SCAN", "starting_structure": "a calculated one from the Open Quantum Materials Database"}, "ground_state": {"method": "r²SCAN", "program": "our DFT code", "energy_above_hull_meV_per_atom": 31, "magnetic_order": "none"}, "notes_on_the_results": {"notes": ["The remaining notes are on the crystal's structure and ground state.", "The crystal lies 31 meV per atom above another structure of this formula, a measured one (COD 9008672) in space group Fm-3m."]}, "run_times": {"this_property": ["Our DFT code, r²SCAN DFPT permittivity and Born charges with their ground state (2 atoms, 6×6×6 k-mesh, 6×6×6 k-mesh for the density and further k-points of its own for the field's response): 7 s on 4 vCPUs (AMD EPYC).", "pydefect, image-charge correction: 2 s on 4 vCPUs (Intel Xeon).", "Its runs, timed or not, include those on its reference."]}}